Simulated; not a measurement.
{"formula": "CsGaI4", "space_group": "I-4", "property": "effective masses", "method": {"name": "r²SCAN+rVV10 without spin–orbit coupling or phonons, as the bare bands' conductivity masses, averaged over each edge's carriers at 300 K", "program": "The DFT code and BoltzTraP2 26.3.1", "known_error": "In our tests against HSE06 with spin–orbit coupling, r²SCAN's mean masses were 8% off for the electrons of 12 semiconductors and 13% off for the holes of nine, which were mostly too light."}, "notes": ["A carrier's mass is the harmonic mean over directions.", "The distance to the next band is the least at one k-point, among the states within 0.1 eV of the edge.", "Spin–orbit coupling on its heavy atoms can change the masses markedly.", "Coordinates of k are in the reciprocal axes of the conventional cell.", "The remaining notes are on the crystal's structure and ground state.", "The gap of a halide in r²SCAN+rVV10 is typically 25 to 35% too narrow, by our tests.", "With spin–orbit coupling a gap in r²SCAN+rVV10 is usually too narrow, so it needn't be nearer the real one than the gap without."], "caution": "Some of these results are doubtful; see the notes after them.", "structure": {"cell": {"a": 9.185, "c": 6.143}, "sites": [["Cs", "2a", 0, 0, 0], ["Ga", "2c", 0, 0.5, 0.25], ["I", "8g", 0.1125, 0.2984, 0.4839]], "relaxed_in": "r²SCAN+rVV10", "starting_structure": "a calculated one from the Alexandria database"}, "values": {"electron_mass_mₑ": 1.0, "electron_masses_by_direction_mₑ": {"in the ab plane": 0.93, "along c": 1.3}, "electron_density_of_states_mass_mₑ": 0.95, "effective_density_of_conduction_states_at_300_K_per_cm3": 2.3e+19, "conduction_bottom_at": "zone-boundary point k = (1, 0, 0)", "distance_to_the_next_conduction_band_eV": 1.63, "hole_mass_mₑ": 2.8, "hole_masses_by_direction_mₑ": {"in the ab plane": 2.6, "along c": 3.2}, "hole_density_of_states_mass_mₑ": 9.4, "effective_density_of_valence_states_at_300_K_per_cm3": 7.2e+20, "valence_top_at": "near k = (0.04, 0.54, 0.38)", "distance_to_the_next_valence_band_eV": 0.05}, "ground_state": {"method": "r²SCAN+rVV10", "program": "dft", "energy_above_hull_meV_per_atom": 0, "magnetic_order": "none"}, "notes_on_the_results": {"notes": ["With spin–orbit coupling the valence top is at Γ, so the holes' masses may differ from these."]}, "run_times": {"this_property": ["r²SCAN+rVV10 single point with band energies, 3 runs (6 atoms, 32 k-points): from 10 s (bands at 4 k-points) to 15 s (bands at 1 k-point) on 4 vCPUs (Intel Xeon), summing to 40 s.", "r²SCAN+rVV10 single point with band energies, 4 runs (6 atoms, 32 k-points): from 17 s (bands at 263 k-points) to 20 s (bands at 280 k-points) on 16 vCPUs (Intel Xeon), summing to 74 s.", "BoltzTraP2, band interpolation and Boltzmann transport (6 atoms, 5 bands, 549 irreducible k-points): 17 s on 4 vCPUs (AMD EPYC).", "Together these used 24 vCPU-minutes."]}}